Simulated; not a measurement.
{"formula": "Bi5Al3Br12", "space_group": "R-3c", "property": "Bader charges", "method": {"name": "r²SCAN+rVV10, with Bader's analysis of the density", "program": "our DFT code", "known_error": "In our tests on over 100 crystals, our DFT code's and VASP's mean charges of an element differed by 0.01 e in the median, and by about 0.3 e at most, in perchlorates, where our DFT code's match a calculation with all the electrons."}, "notes": ["Sites are numbered by element in the order of the structure's list, and are given only where an element's atoms differ by 0.05 e or more.", "A Bader charge is not an oxidation state: in a salt it's usually smaller, and in an alloy it also counts how the atoms share the space.", "Our own script averages the atoms' charges, and gives any maximum of the density on a bond between two like atoms of a non-metal or metalloid to those atoms.", "The values leave out spin–orbit coupling.", "The remaining notes are on the crystal's structure and ground state.", "Without spin–orbit coupling, the gap in r²SCAN+rVV10 of a compound of Pb, Bi or Po can be far wider than the real one, as it is in PbTe and Bi₂Te₃.", "With spin–orbit coupling a gap in r²SCAN+rVV10 is usually too narrow, so it needn't be nearer the real one than the gap without."], "caution": "The crystal's structure or ground state is in some doubt; see the notes after the results.", "structure": {"cell": {"a": 12.253, "c": 30.923}, "sites": [["Bi", "12c", 0, 0, 0.173], ["Bi", "18e", 0.1536, 0, 0.25], ["Al", "18e", 0.5204, 0, 0.25], ["Br", "36f", 0.0097, 0.4178, 0.189], ["Br", "36f", 0.0541, 0.2153, 0.4066]], "relaxed_in": "r²SCAN+rVV10", "starting_structure": "a calculated one from the Materials Project"}, "values": {"mean_charges_e": {"Bi": 0.44, "Al": 2.36, "Br": -0.77}, "charges_of_unlike_sites_e": {"Bi1": 0.59, "Bi2": 0.34}, "mean_basin_volumes_Å3": {"Bi": 35.2, "Al": 5.2, "Br": 38.3}}, "ground_state": {"method": "r²SCAN+rVV10", "program": "our DFT code", "energy_above_hull_meV_per_atom": 14, "magnetic_order": "none"}, "notes_on_the_results": {"notes": ["The basins leave out 3% of the cell, where the density is under 0.001 electrons per bohr³.", "The remaining notes are on the crystal's structure and ground state.", "The ground state's band edges weren't searched for again with spin–orbit coupling, so its gap with that may be too wide."]}, "run_times": {"this_property": ["Our DFT code, r²SCAN+rVV10 single point with Bader charges (40 atoms, 3×3×3 k-mesh): 31 s on 16 vCPUs (AMD EPYC)."]}}